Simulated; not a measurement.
{"fragment": "AlI", "formula": "AlI", "covered_by": "O*, 10 in the cell, or 10.7 a nm²", "face": "NiAl(110)", "about": "Part of a network of reactions for the thermal atomic layer deposition of NiAl on itself. The slab was cut from the crystal at rev-vdW-DF2's lattice (a = 2.881 Å), and is 6.2 Å thick, with its lowest 50% of atoms held and Al and Ni outermost. In rev-vdW-DF2 it had the lowest surface energy of 8 endings of 5 low-index faces that aren't polar, each in its smallest cell, at chemical potentials midway between those of the film's equilibria with its two neighbouring solids. In rev-vdW-DF2's tests of this slab with Cl, CO and an adatom, a finer k-mesh than the energies' moved an energy of adsorption by up to 0.02 eV (1.2%), a wider cell (where the site was the same) by 0.01 eV (1.1%), and more held layers by 0.04 eV (2.9%), where the percentages are of those energies' mean size.", "method": "Plane-wave PAW DFT in our DFT code. rev-vdW-DF2 made the structures and vibrations, from starts that learned potentials proposed, and r²SCAN+rVV10, optB88-vdW and RPBE are single points on those structures. optB88-vdW is close kin to rev-vdW-DF2, so their agreement shows little. RPBE has no dispersion, so it binds large fragments too weakly, to the slab and to each other. A star marks what is adsorbed. Energies are electronic, with no zero-point energy unless they say so. PET-MAD ran with D3 dispersion. The slab is Al32Ni32, with its lowest 32 atoms held, in a cell of 0.94 nm² by 25 Å, with a dipole correction. Its k-mesh is 2×2 shifted for structures and 3×3 for energies, which are extrapolated from a Gaussian smearing of 0.2 eV. Each energy had a search for lower electronic states. rev-vdW-DF2's also tested for a magnet, and the other methods have spin only where it found one. In a bond or a structure the slab's atoms are marked (s) and the layer's (l), and z is from the slab's highest atom under the layer alone. Atoms count as bonded within 1.22 times the sum of their covalent radii plus 0.1 Å, and hollows of different stacking aren't told apart. Wavenumbers are with the slab held still, so by the reduced mass the stretch of a bond to one of its atoms is too low, by up to about half where that atom is much the lighter. The layer is held still too, so the stretch of a heavy atom's bond to one of its light atoms can be several times too low. The layer's copies are spectators, and whatever the equation names is added to them. Every structure has that same count, which stay whole on the slab but are arranged anew, and its energy is taken against the layer alone, as its own search arranged it, which needn't be the lowest way. What is added can squeeze the spectators into the rest of a small cell, which can cost more than on a wide face at this coverage. Only a metal atom that is added, bare or in a complex, may bond to spectators, and not if one of its ligands is their like. Any other bond to one counts as another species, and so as another step. Whether such a layer would form, or last at a process's temperature, isn't tested here.", "the_layer_alone_in_rev-vdW-DF2": {"copies_by_their_bonds": {"O to 2 Al and 1 Ni": 8, "O to 2 Al": 2}, "it_rebuilds_the_face": "It moves atoms of the slab by up to about 1.0 Å."}, "known_errors": ["Against 9 binding energies of H, O and small molecules on Ru, Rh and Ir, derived from measurements, the mean absolute error was 0.33 eV (29% of the mean size) in rev-vdW-DF2, 0.49 (43%) in r²SCAN+rVV10, 0.33 (29%) in optB88-vdW and 0.29 (25%) in RPBE. In rev-vdW-DF2, all of them were too strong. RPBE's error is mostly that of NH₃ and two alkanes, which it binds too weakly or not at all. In rev-vdW-DF2, 7 differences between them of over 0.2 eV (0.61 on average) were 25% off, and 100% had the right sign. So rev-vdW-DF2 missed our pass mark (0.2 eV and 25%, with differences under 50% off and 85% right in sign). Trends between faces are barely tested. No measured case had a halogen, a precursor or a large ligand, or was on Mo or a compound.", "In all 26 whole reactions that were checked against tabulated enthalpies (of metal halides, carbonyls and RuO₄), all four methods put the way from the gaseous precursor to the film too far uphill, by a mean 1.6 to 1.9 eV a molecule (47% to 57% of the mean size). Their spread doesn't show this error, and how it's shared among the steps is unknown.", "That check is of clean faces. Among spectators only two values were checked, water's binding among O on Ru and CO's barrier to burning among O on Rh (with 0.44 of a layer, against the measured 0.5), and the mean absolute error was 0.18 eV (20% of the mean size) in rev-vdW-DF2, 0.33 (37%) in r²SCAN+rVV10, 0.18 (21%) in optB88-vdW and 0.27 (30%) in RPBE. These are too few for a pass.", "A lower arrangement may exist. A fragment that is no step's reactant has seldom had such a start.", "Of 161 random states and tops on covered faces, a search twice as long from another seed found one lower by over 0.1 eV for 29 (18%), by 1.12 eV at most, and only a higher one for 25. It found one for 1 of the 2 that had none.", "In 14 random cases with no spin in the narrower cells, VASP's r²SCAN+rVV10 gave the saddles' heights over their two ends within 0.008 eV of this program's on average (1.0% of their mean size), and 0.04 eV at worst."], "search": "The learned potential PET-MAD relaxed 56 starts, and then 32 changes to the lowest. Some were set aside, as it broke up (2 starts). Another learned potential relaxed the lowest again. DFT relaxed 2 of the proposed structures.", "reaction": "AlI(g) → AlI*", "its_energy_eV": {"covered": {"rev-vdW-DF2": -3.92, "r²SCAN+rVV10": -4.38, "optB88-vdW": -3.84, "RPBE": -3.42, "range": "0.96 eV, 25% of their mean size (0.54 eV without RPBE)", "signs": "agree"}, "clean": {"rev-vdW-DF2": -2.42, "r²SCAN+rVV10": -2.95, "optB88-vdW": -2.36, "RPBE": -2.05}}, "rise_from_the_clean_face_eV": {"rev-vdW-DF2": -1.5, "r²SCAN+rVV10": -1.42, "optB88-vdW": -1.48, "RPBE": -1.37, "range": "0.13 eV, 9% of their mean size (0.08 eV without RPBE)", "signs": "agree"}, "in_rev-vdW-DF2": {"bonded": "Al to 2 Al and 2 Ni; Al to a spectator's O (×4)", "bonded_on_the_clean_face": "Al to 2 Al and 2 Ni", "bonds_to_the_slab_Å": {"Al1–Ni(s)": [2.76, 2.76], "Al1–Al(s)": [2.85, 2.85]}, "own_bonds_Å": {"Al1–I2": 2.48}, "bader_charge_e": 1.72, "bader_charges_e": {"Al1": 2.43, "I2": -0.72}, "work_function_eV": {"the_layer_alone": 5.43, "with_it": 5.46}, "wavenumbers_cm-1": "32 33 111 268 302 435", "to_the_nearest_spectators_Å": ["Al1–O(l) 1.98", "Al1–O(l) 1.98", "Al1–O(l) 1.98", "Al1–O(l) 1.98"], "structure_Å": "Al1 0.00 0.00 1.09; I2 0.00 0.00 3.58; Al(s) -1.73 1.22 -0.81; Al(s) 1.73 -1.22 -0.81; Ni(s) -0.85 -1.21 -1.23; Ni(s) 0.85 1.21 -1.23; O(l) -1.83 -0.25 0.40; O(l) 0.37 -1.81 0.39; O(l) 1.83 0.25 0.40; O(l) -0.37 1.81 0.39"}, "notes_on_the_results": {"doubts": ["AlI*, with the layer, moves an atom of the slab by about 1.05 Å, so it doesn't simply lie on the face as that was cut."]}, "run_times": ["a search for a fragment's layers with the learned potential PET-MAD (80 atoms): 1,300 s on 16 vCPUs (AMD EPYC).", "anneals by molecular dynamics, and relaxations with a learned potential, and not DFT (74 atoms): 142 s on one shared H100.", "relaxations with a learned potential, and not DFT, 2 runs (74 to 76 atoms): 1 to 2 s each on one shared H100.", "rev-vdW-DF2 relaxation of a slab in our DFT code, 7 runs (74 to 76 atoms): 34 to 51 s each on 16 vCPUs (AMD EPYC).", "rev-vdW-DF2 single point on a slab in our DFT code, with a search for lower electronic states, 4 runs (74 to 76 atoms): 32 to 746 s each on 16 vCPUs (AMD EPYC, Intel Xeon).", "a search for a fragment's poses with the learned potential PET-MAD (66 atoms): 98 s on 16 vCPUs (AMD EPYC).", "a search for a fragment's poses among spectators with the learned potential PET-MAD (76 atoms): 218 s on 16 vCPUs (Intel Xeon).", "r²SCAN+rVV10 single point on a slab in our DFT code, with a search for lower electronic states, 2 runs (74 to 76 atoms): 118 to 135 s each on 16 vCPUs (AMD EPYC).", "optB88-vdW single point on a slab in our DFT code, with a search for lower electronic states, 2 runs (74 to 76 atoms): 31 to 52 s each on 16 vCPUs (AMD EPYC, Intel Xeon).", "RPBE single point on a slab in our DFT code, with a search for lower electronic states, 2 runs (74 to 76 atoms): 39 s each on 16 vCPUs (AMD EPYC, Intel Xeon).", "rev-vdW-DF2 force constants of an adsorbate by finite differences in our DFT code (76 atoms): 168 s on 16 vCPUs (Intel Xeon)."]}